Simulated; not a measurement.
{"series": "Hf0.5Zr0.5O2 with n uncompensated anion vacancies, in a cell of 32 formula units, as a (001) film at +2% strain", "what_changes": "the number n", "about": "These values are gathered from the members' own records, and the series may have further members that aren't given here. A pair of members is compared in the methods that have both. The methods disagree on it if two put it in opposite orders, each by more than any stated margin, and it's otherwise too close to tell if one is within that margin. Signs are counted likewise. A percentage is null where the mean size is within the margin. Agreement between methods doesn't show that they're right.", "quantities": [{"quantity": "the monoclinic (P2₁/c) phase's energy over that of the polar phase in the film's named orientation, in meV per formula unit", "methods_and_checks": ["DFT, from structures that the learned potential PET-MAD proposed. Each semilocal functional has its own relaxations, and any other method is a single point on those of r²SCAN+rVV10. A film is a bulk cell, strained from its own composition's stress-free polar phase. This phase takes its lowest orientation on that plane in r²SCAN+rVV10, while the polar one that it's set against isn't turned. The other methods mostly keep that orientation, which needn't be their lowest. The nearest checks against measurements follow, for r²SCAN+rVV10. The tetragonal phase's energy over the monoclinic's at 0 K, against the heats of that change in hot HfO2 and ZrO2: 28% too high on 2 values (mark 30%); the change is 98% off. This missed our marks. Whether the dopants with which one lab found a high remanent polarisation (Y, La, Sr, Ba, Nd, Sm and Er) favour polar over monoclinic HfO2, at 6.25%, more than those with a low one (Al, Ga, In, Mg, Co and Ni): 42 of 42 pairs go the right way. This met our marks. The order within either group wasn't tested. Which way HfO2's phases move with more Y, Sr, Ba, Mg or Ce, against experiment: 5 of 6 go the right way. This met our marks. The wrong one is Mg's."], "members": [{"member": "n = 0 (Hf16Zr16O64)", "r²SCAN+rVV10": -70.7, "r²SCAN": -87.9, "PBEsol": -87.8, "LDA": -76.8, "HSE06": -97.8}, {"member": "n = 1 (Hf16Zr16O63)", "r²SCAN+rVV10": -63.2, "r²SCAN": -81.1, "PBEsol": -80.4, "LDA": -68.7, "HSE06": -91.7}, {"member": "n = 2 (Hf16Zr16O62)", "note": "A cell that was begun as the tetragonal phase ended nearest to the monoclinic one, 6.6 meV per formula unit lower in r²SCAN+rVV10, and isn't counted.", "r²SCAN": -75.6, "PBEsol": -71.9, "LDA": -60.5, "HSE06": -85.6}]}, {"quantity": "the best-oriented polar phase's energy over that of the polar phase in the film's named orientation, in meV per formula unit", "methods_and_checks": ["DFT, from structures that the learned potential PET-MAD proposed. Each semilocal functional has its own relaxations, and any other method is a single point on those of r²SCAN+rVV10. A film is a bulk cell, strained from its own composition's stress-free polar phase. This phase takes its lowest orientation on that plane in r²SCAN+rVV10, while the polar one that it's set against isn't turned. The other methods mostly keep that orientation, which needn't be their lowest. The nearest checks against measurements follow, for r²SCAN+rVV10. The tetragonal phase's energy over the monoclinic's at 0 K, against the heats of that change in hot HfO2 and ZrO2: 28% too high on 2 values (mark 30%); the change is 98% off. This missed our marks. Whether the dopants with which one lab found a high remanent polarisation (Y, La, Sr, Ba, Nd, Sm and Er) favour polar over monoclinic HfO2, at 6.25%, more than those with a low one (Al, Ga, In, Mg, Co and Ni): 42 of 42 pairs go the right way. This met our marks. The order within either group wasn't tested. Which way HfO2's phases move with more Y, Sr, Ba, Mg or Ce, against experiment: 5 of 6 go the right way. This met our marks. The wrong one is Mg's."], "members": [{"member": "n = 0 (Hf16Zr16O64)", "r²SCAN+rVV10": -12.2, "r²SCAN": -12.3, "PBEsol": -11.0, "LDA": -10.4, "HSE06": -11.6}, {"member": "n = 1 (Hf16Zr16O63)", "r²SCAN+rVV10": -9.7, "r²SCAN": -10.2, "PBEsol": -8.5, "LDA": -7.5, "HSE06": -9.7}, {"member": "n = 2 (Hf16Zr16O62)", "r²SCAN+rVV10": -6.8, "r²SCAN": -7.6, "PBEsol": -5.6, "LDA": -4.0, "HSE06": -7.9}], "agreement": {"margin": 2.0, "all methods": {"on_each_member's_sign": {"agree": 3, "disagree": 0}, "on_each_pair's_order": {"agree": 1, "disagree": 0, "too_close_to_tell": 2}}, "r²SCAN against r²SCAN+rVV10": {"on_each_member's_sign": {"agree": 3, "disagree": 0}, "on_each_pair's_order": {"agree": 3, "disagree": 0}, "mean_difference": -0.467, "mean_absolute_difference_as_percent_of_the_mean_size": 4.9, "mean_absolute_difference_in_changes_between_members_as_percent_of_their_mean_size": 13.0}, "PBEsol against r²SCAN+rVV10": {"on_each_member's_sign": {"agree": 3, "disagree": 0}, "on_each_pair's_order": {"agree": 3, "disagree": 0}, "mean_difference": 1.2, "mean_absolute_difference_as_percent_of_the_mean_size": 12.5, "mean_absolute_difference_in_changes_between_members_as_percent_of_their_mean_size": 0.0}, "LDA against r²SCAN+rVV10": {"on_each_member's_sign": {"agree": 3, "disagree": 0}, "on_each_pair's_order": {"agree": 3, "disagree": 0}, "mean_difference": 2.27, "mean_absolute_difference_as_percent_of_the_mean_size": 23.7, "mean_absolute_difference_in_changes_between_members_as_percent_of_their_mean_size": 18.5}, "HSE06 against r²SCAN+rVV10": {"on_each_member's_sign": {"agree": 3, "disagree": 0}, "on_each_pair's_order": {"agree": 1, "disagree": 0, "too_close_to_tell": 2}, "mean_difference": -0.167, "mean_absolute_difference_as_percent_of_the_mean_size": 5.9, "mean_absolute_difference_in_changes_between_members_as_percent_of_their_mean_size": 31.5}}}, {"quantity": "the polar phase's gap, in eV", "methods_and_checks": ["DFT, from structures that the learned potential PET-MAD proposed. Each semilocal functional has its own relaxations, and any other method is a single point on those of r²SCAN+rVV10. A film is a bulk cell, strained from its own composition's stress-free polar phase. The gap counts a defect's level. The nearest checks against measurements follow. The HSE06 gap, against a film of Hf0.5Zr0.5O2: 6% too high on 1 value (mark 10%). This met our marks."], "members": [{"member": "n = 0 (Hf16Zr16O64)", "r²SCAN+rVV10": 4.56, "r²SCAN": 4.59, "PBEsol": 4.03, "LDA": 4.04, "HSE06": 5.7}, {"member": "n = 1 (Hf16Zr16O63)", "r²SCAN+rVV10": 1.69, "r²SCAN": 1.67, "PBEsol": 1.36, "LDA": 1.33, "HSE06": 2.32}, {"member": "n = 2 (Hf16Zr16O62)", "r²SCAN+rVV10": 1.66, "r²SCAN": 1.64, "PBEsol": 1.35, "LDA": 1.33, "HSE06": 2.27}], "agreement": {"margin": 0.03, "all methods": {"on_each_member's_sign": {"agree": 3, "disagree": 0}, "on_each_pair's_order": {"agree": 2, "disagree": 0, "too_close_to_tell": 1}}, "r²SCAN against r²SCAN+rVV10": {"on_each_member's_sign": {"agree": 3, "disagree": 0}, "on_each_pair's_order": {"agree": 2, "disagree": 0, "too_close_to_tell": 1}, "mean_difference": -0.00333, "mean_absolute_difference_as_percent_of_the_mean_size": 0.9, "mean_absolute_difference_in_changes_between_members_as_percent_of_their_mean_size": 1.7}, "PBEsol against r²SCAN+rVV10": {"on_each_member's_sign": {"agree": 3, "disagree": 0}, "on_each_pair's_order": {"agree": 2, "disagree": 0, "too_close_to_tell": 1}, "mean_difference": -0.39, "mean_absolute_difference_as_percent_of_the_mean_size": 14.8, "mean_absolute_difference_in_changes_between_members_as_percent_of_their_mean_size": 7.6}, "LDA against r²SCAN+rVV10": {"on_each_member's_sign": {"agree": 3, "disagree": 0}, "on_each_pair's_order": {"agree": 2, "disagree": 0, "too_close_to_tell": 1}, "mean_difference": -0.403, "mean_absolute_difference_as_percent_of_the_mean_size": 15.3, "mean_absolute_difference_in_changes_between_members_as_percent_of_their_mean_size": 6.6}, "HSE06 against r²SCAN+rVV10": {"on_each_member's_sign": {"agree": 3, "disagree": 0}, "on_each_pair's_order": {"agree": 2, "disagree": 0, "too_close_to_tell": 1}, "mean_difference": 0.793, "mean_absolute_difference_as_percent_of_the_mean_size": 30.1, "mean_absolute_difference_in_changes_between_members_as_percent_of_their_mean_size": 18.3}}}, {"quantity": "the barrier to uniform reversal across the cation planes, in meV per formula unit", "methods_and_checks": ["DFT, from structures that the learned potential PET-MAD proposed. Each semilocal functional has its own relaxations, and any other method is a single point on those of r²SCAN+rVV10. A film is a bulk cell, strained from its own composition's stress-free polar phase. A barrier is its top over the starting state, so it leaves out the larger climb from any lower structure on the way. Barriers have no measured values. The nearest checks against measurements follow, for r²SCAN+rVV10. The steepest slope of a uniform reversal's energy against its polarisation, on the route where it's least, against the coercive fields along c of (111) HfO2 films with Ce, Y or Zr: 7.7 times as large on 5 values (mark 50%). This missed our marks. Films switch by nuclei and moving walls."], "members": [{"member": "n = 0 (Hf16Zr16O64)", "r²SCAN+rVV10": 153.2, "r²SCAN": 173.6, "PBEsol": 155.6, "LDA": 142.1, "HSE06": 193.9}, {"member": "n = 1 (Hf16Zr16O63)", "r²SCAN+rVV10": 137.9, "r²SCAN": 159.0, "PBEsol": 139.2, "LDA": 123.6, "HSE06": 179.6}, {"member": "n = 2 (Hf16Zr16O62)", "r²SCAN+rVV10": 122.1, "r²SCAN": 143.7, "PBEsol": 122.7, "LDA": 105.1, "HSE06": 164.5}], "agreement": {"margin": 2.0, "all methods": {"on_each_member's_sign": {"agree": 3, "disagree": 0}, "on_each_pair's_order": {"agree": 3, "disagree": 0}}, "r²SCAN against r²SCAN+rVV10": {"on_each_member's_sign": {"agree": 3, "disagree": 0}, "on_each_pair's_order": {"agree": 3, "disagree": 0}, "mean_difference": 21.0, "mean_absolute_difference_as_percent_of_the_mean_size": 15.3, "mean_absolute_difference_in_changes_between_members_as_percent_of_their_mean_size": 3.9}, "PBEsol against r²SCAN+rVV10": {"on_each_member's_sign": {"agree": 3, "disagree": 0}, "on_each_pair's_order": {"agree": 3, "disagree": 0}, "mean_difference": 1.43, "mean_absolute_difference_as_percent_of_the_mean_size": 1.0, "mean_absolute_difference_in_changes_between_members_as_percent_of_their_mean_size": 5.8}, "LDA against r²SCAN+rVV10": {"on_each_member's_sign": {"agree": 3, "disagree": 0}, "on_each_pair's_order": {"agree": 3, "disagree": 0}, "mean_difference": -14.1, "mean_absolute_difference_as_percent_of_the_mean_size": 10.3, "mean_absolute_difference_in_changes_between_members_as_percent_of_their_mean_size": 19.0}, "HSE06 against r²SCAN+rVV10": {"on_each_member's_sign": {"agree": 3, "disagree": 0}, "on_each_pair's_order": {"agree": 3, "disagree": 0}, "mean_difference": 41.6, "mean_absolute_difference_as_percent_of_the_mean_size": 30.2, "mean_absolute_difference_in_changes_between_members_as_percent_of_their_mean_size": 5.5}}}, {"quantity": "the barrier on the lowest free path found, in meV per formula unit", "methods_and_checks": ["DFT, from structures that the learned potential PET-MAD proposed. Each semilocal functional has its own relaxations, and any other method is a single point on those of r²SCAN+rVV10. A film is a bulk cell, strained from its own composition's stress-free polar phase. A barrier is its top over the starting state, so it leaves out the larger climb from any lower structure on the way. On a free path the rows of atoms needn't reverse in step, so its barrier depends on the cell's size. The main method is r²SCAN+rVV10. The other methods have only the saddle that is highest in the main one. Barriers have no measured values. The nearest checks against measurements follow, for r²SCAN+rVV10. The steepest slope of a uniform reversal's energy against its polarisation, on the route where it's least, against the coercive fields along c of (111) HfO2 films with Ce, Y or Zr: 7.7 times as large on 5 values (mark 50%). This missed our marks. Films switch by nuclei and moving walls."], "members": [{"member": "n = 0 (Hf16Zr16O64)", "note": "Its rows are in step at its top. Its own record lists a doubt. In PET-MAD the free path passes through a structure 68 meV per formula unit below both polar states. The barrier that is given counts from the start, and the climb out of that structure is larger. On the free path HSE06 has only a point at the r²SCAN+rVV10 top, and is much lower there. Its own top may lie elsewhere on that path and be higher.", "r²SCAN+rVV10": 19.9, "r²SCAN": 12.5, "PBEsol": 17.5, "LDA": 27.0, "HSE06": 10.0}, {"member": "n = 1 (Hf16Zr16O63)", "note": "Its own record lists a doubt. In r²SCAN and PBEsol no saddle was found near the free path's top, so it has no value there. In PET-MAD the free path passes through a structure 75 meV per formula unit below both polar states. The barrier that is given counts from the start, and the climb out of that structure is larger. On the free path HSE06 has only a point at the r²SCAN+rVV10 top, and is much lower there. Its own top may lie elsewhere on that path and be higher. The free path's top lies at 0.43 eV a cell in PET-MAD and 0.80 in r²SCAN+rVV10, where an atom has moved 0.21 Å from the path. So the search is a poor guide here, and it wasn't tested that this saddle still joins the two states.", "r²SCAN+rVV10": 25.4, "LDA": 26.8, "HSE06": 2.9}, {"member": "n = 2 (Hf16Zr16O62)", "note": "Its own record lists a doubt. In r²SCAN and PBEsol no saddle was found near the free path's top, so it has no value there. In PET-MAD the free path passes through a structure 76 meV per formula unit below both polar states. The barrier that is given counts from the start, and the climb out of that structure is larger. On the free path HSE06 has only a point at the r²SCAN+rVV10 top, and is much lower there. Its own top may lie elsewhere on that path and be higher. The free path's top lies at 0.43 eV a cell in PET-MAD and 0.88 in r²SCAN+rVV10, where an atom has moved 0.45 Å from the path. So the search is a poor guide here, and it wasn't tested that this saddle still joins the two states.", "r²SCAN+rVV10": 27.8, "LDA": 29.6, "HSE06": 4.2}], "agreement": {"margin": 2.0, "all methods": {"on_each_member's_sign": {"agree": 3, "disagree": 0}, "on_each_pair's_order": {"agree": 0, "disagree": 2, "too_close_to_tell": 1}}, "LDA against r²SCAN+rVV10": {"on_each_member's_sign": {"agree": 3, "disagree": 0}, "on_each_pair's_order": {"agree": 2, "disagree": 0, "too_close_to_tell": 1}, "mean_difference": 3.43, "mean_absolute_difference_as_percent_of_the_mean_size": 14.1, "mean_absolute_difference_in_changes_between_members_as_percent_of_their_mean_size": 72.2}, "HSE06 against r²SCAN+rVV10": {"on_each_member's_sign": {"agree": 3, "disagree": 0}, "on_each_pair's_order": {"agree": 0, "disagree": 2, "too_close_to_tell": 1}, "mean_difference": -18.7, "mean_absolute_difference_as_percent_of_the_mean_size": 76.6, "mean_absolute_difference_in_changes_between_members_as_percent_of_their_mean_size": 173.4}}}, {"quantity": "the polarisation that reverses by the tetragonal structure, in μC/cm²", "methods_and_checks": ["DFT, from structures that the learned potential PET-MAD proposed. Each semilocal functional has its own relaxations, and any other method is a single point on those of r²SCAN+rVV10. A film is a bulk cell, strained from its own composition's stress-free polar phase. The nearest checks against measurements follow, for r²SCAN+rVV10. The polarisation by the tetragonal route, against spontaneous ones inferred from Y-doped HfO2 films: 12% off on 3 values (mark 20%). This met our marks. That polarisation, against √3 times the remanent one of (111) HfO2 films with Ce, Y or Zr: 2.1 times as large on 5 values (mark 20%); the changes are 46% off; 2 of 2 go the right way. This missed our marks. A remanent value counts only the part of a film that is polar and switches."], "members": [{"member": "n = 0 (Hf16Zr16O64)", "r²SCAN+rVV10": 46.0, "r²SCAN": 43.3, "PBEsol": 46.9, "LDA": 50.5}, {"member": "n = 1 (Hf16Zr16O63)", "r²SCAN+rVV10": 47.5, "r²SCAN": 44.5, "PBEsol": 48.4, "LDA": 52.2}, {"member": "n = 2 (Hf16Zr16O62)", "note": "Its own record lists a doubt. In images of the route by the tetragonal structure, the DFT code warned of no_initial_moments.", "r²SCAN+rVV10": 49.4, "r²SCAN": 46.3, "PBEsol": 50.3, "LDA": 54.0}], "agreement": {"margin": 0.3, "all methods": {"on_each_member's_sign": {"agree": 3, "disagree": 0}, "on_each_pair's_order": {"agree": 3, "disagree": 0}}, "r²SCAN against r²SCAN+rVV10": {"on_each_member's_sign": {"agree": 3, "disagree": 0}, "on_each_pair's_order": {"agree": 3, "disagree": 0}, "mean_difference": -2.93, "mean_absolute_difference_as_percent_of_the_mean_size": 6.2, "mean_absolute_difference_in_changes_between_members_as_percent_of_their_mean_size": 11.8}, "PBEsol against r²SCAN+rVV10": {"on_each_member's_sign": {"agree": 3, "disagree": 0}, "on_each_pair's_order": {"agree": 3, "disagree": 0}, "mean_difference": 0.9, "mean_absolute_difference_as_percent_of_the_mean_size": 1.9, "mean_absolute_difference_in_changes_between_members_as_percent_of_their_mean_size": 0.0}, "LDA against r²SCAN+rVV10": {"on_each_member's_sign": {"agree": 3, "disagree": 0}, "on_each_pair's_order": {"agree": 3, "disagree": 0}, "mean_difference": 4.6, "mean_absolute_difference_as_percent_of_the_mean_size": 9.7, "mean_absolute_difference_in_changes_between_members_as_percent_of_their_mean_size": 5.9}}}, {"quantity": "the polarisation that reverses across the cation planes, in μC/cm²", "methods_and_checks": ["DFT, from structures that the learned potential PET-MAD proposed. Each semilocal functional has its own relaxations, and any other method is a single point on those of r²SCAN+rVV10. A film is a bulk cell, strained from its own composition's stress-free polar phase. The nearest checks against measurements follow, for r²SCAN+rVV10. The polarisation by the tetragonal route, against spontaneous ones inferred from Y-doped HfO2 films: 12% off on 3 values (mark 20%). This met our marks. That polarisation, against √3 times the remanent one of (111) HfO2 films with Ce, Y or Zr: 2.1 times as large on 5 values (mark 20%); the changes are 46% off; 2 of 2 go the right way. This missed our marks. A remanent value counts only the part of a film that is polar and switches."], "members": [{"member": "n = 0 (Hf16Zr16O64)", "r²SCAN+rVV10": 70.4, "r²SCAN": 72.5, "PBEsol": 69.8, "LDA": 68.1}, {"member": "n = 1 (Hf16Zr16O63)", "r²SCAN+rVV10": 68.9, "r²SCAN": 71.4, "PBEsol": 68.4, "LDA": 66.5}, {"member": "n = 2 (Hf16Zr16O62)", "r²SCAN+rVV10": 67.4, "r²SCAN": 69.8, "PBEsol": 66.6, "LDA": 64.8}], "agreement": {"margin": 0.3, "all methods": {"on_each_member's_sign": {"agree": 3, "disagree": 0}, "on_each_pair's_order": {"agree": 3, "disagree": 0}}, "r²SCAN against r²SCAN+rVV10": {"on_each_member's_sign": {"agree": 3, "disagree": 0}, "on_each_pair's_order": {"agree": 3, "disagree": 0}, "mean_difference": 2.33, "mean_absolute_difference_as_percent_of_the_mean_size": 3.4, "mean_absolute_difference_in_changes_between_members_as_percent_of_their_mean_size": 13.3}, "PBEsol against r²SCAN+rVV10": {"on_each_member's_sign": {"agree": 3, "disagree": 0}, "on_each_pair's_order": {"agree": 3, "disagree": 0}, "mean_difference": -0.633, "mean_absolute_difference_as_percent_of_the_mean_size": 0.9, "mean_absolute_difference_in_changes_between_members_as_percent_of_their_mean_size": 10.0}, "LDA against r²SCAN+rVV10": {"on_each_member's_sign": {"agree": 3, "disagree": 0}, "on_each_pair's_order": {"agree": 3, "disagree": 0}, "mean_difference": -2.43, "mean_absolute_difference_as_percent_of_the_mean_size": 3.5, "mean_absolute_difference_in_changes_between_members_as_percent_of_their_mean_size": 10.0}}}]}